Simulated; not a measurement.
{"material": "amorphous SiO₂/largely crystalline HfO₂ with an oxide layer of 75% Lu and 25% Sn", "family": "dipole layers between amorphous silica and largely crystalline hafnia", "design": {"dopant": "Sn", "codopant": "Lu", "share": 75}, "added_cations_1e14_per_cm2": {"Lu": 5.44, "Sn": 1.81}, "method": "Learned potentials made this structure. NEP89 quenched the two films, and PET-MAD relaxed them, and then, with every mass set to 25 u, melted the middle of the stack at 5000 K, held it at 3200 K for 4.5 ps, cooled it to 1400 K in 9 ps and then to 100 K, and relaxed it. r²SCAN at 500 eV (PAW, Γ point, dipole correction) then relaxed it for up to 12 steps, towards 0.12 eV/Å. Atoms tagged 0 stayed where the potentials put them, and those tagged 2 moved as one body. The undoped stacks' and crystalline oxides' values were calculated beforehand in the DFT code, with the same PAW files. A threshold shift is the vacuum step of a blank, which is the same stack with a layer of HfO₂, less this stack's.", "check_against_measurements": "This method missed its check: for six elements, differences between mean shifts were 0.32 V off, where 0.25 was allowed and predicting no change gives 0.44. That supports a large change's direction, and not its size. The other quantities are unchecked. No measured shift was compared for Lu. No measured shift was compared for Sn.", "limits": "There is no silicon channel, gate metal or fixed charge, and the layer was put at the interface by hand. The potentials have no explicit long-range electrostatics. PET-MAD's energies favour large dipoles more than r²SCAN's do, so it probably exaggerates differences between layers. The slab's free faces can set its gap. The melt's height is fixed by an assumed volume for each oxide, which the added thickness mostly repeats.", "note": "This is one small glass. Its step scatters from glass to glass by 0.6 to 1.2 V, depending on the layer, so only the mean of many is a prediction. A state's shares are as the DFT code divides it among the atoms, and another division would give other shares.", "zero_of_the_shifts": "The blank only adds HfO₂ to HfO₂, which should shift nothing, yet its vacuum step lies 0.26 ± 0.05 V from that of the stack with no layer, for an unknown cause. So the zero of these shifts is unsure by about that much, and those from the blank were mostly more negative than the measured ones.", "threshold_shift_of_all_cells_V": {"mean": -0.332, "standard_error": 0.072, "cells": 120, "mean_from_the_stack_with_no_layer": -0.061}, "r2SCAN": {"vacuum_step_hafnia_less_silica_eV": -1.095, "slab_gap_eV": 2.773, "highest_filled_state_shares": {"O": 0.89, "Si": 0.01, "Hf": 0.02, "Sn": 0.0, "Lu": 0.08}, "lowest_empty_state_shares": {"O": 0.56, "Si": 0.02, "Hf": 0.03, "Sn": 0.33, "Lu": 0.06}, "threshold_shift_V": -0.195, "largest_force_left_eV_per_angstrom": 0.113, "dopants": {"Lu": {"effective_coordination_number": 4.86, "oxygen_bond_angstrom": 2.167, "share_of_its_oxygens_on_Si": 0.52, "share_of_its_oxygens_on_Hf": 0.52}, "Sn": {"effective_coordination_number": 5.13, "oxygen_bond_angstrom": 2.058, "share_of_its_oxygens_on_Si": 0.2, "share_of_its_oxygens_on_Hf": 0.6}}, "Si_O_Si_bridges": 43, "oxygens_on_one_Si": 10, "O_O_bonds": 0}, "structure_from_the_learned_potentials": {"cell_angstrom": [10.5, 10.5, 29.0], "elements": "O O O Si O Si Si Si Si O O O Si O O Si O O Si O Si O O Si O Si O Si O Si O O O O O Si O O Si O Si O O O O O O Si O O O O O O O Si O Si Si Si Si O Si O O O O O Si O O O O Hf O Hf Hf O O O O O O O O O Hf Hf O O O Hf O Hf O O O O Hf O Hf O O O Hf O Hf Hf O O O O Hf Hf Hf O Hf Hf O Hf O O O Hf Hf Hf O O O Hf O Hf O O O O O O O O Hf O O O O Sn O O O O Lu O Lu O Lu Lu O O O O O Lu Sn Lu O", "tags": "101001111001011111000011000010001111110101010010000100011110101101010100221221221222211121211122222122112111212212211112111122121221112121111222111111111111111111111", "positions_angstrom": [[6.894, 8.626, 12.031], [8.64, 5.703, 7.492], [2.521, 9.922, 9.071], [5.654, 4.928, 6.682], [6.681, 10.021, 8.791], [6.066, 1.031, 9.133], [0.485, 2.534, 10.631], [3.02, 6.387, 11.47], [1.582, 4.812, 9.192], [6.353, 4.644, 8.128], [8.553, 8.902, 7.373], [10.093, 0.585, 16.89], [1.719, 0.686, 8.473], [9.47, 1.992, 10.768], [7.398, 6.066, 11.792], [10.256, 9.036, 10.69], [4.817, 0.916, 10.192], [0.412, 9.813, 11.92], [2.967, 1.622, 5.903], [2.766, 3.223, 5.592], [8.082, 9.222, 8.871], [2.188, 3.916, 7.961], [7.67, 7.804, 9.634], [2.13, 2.327, 13.283], [8.873, 7.211, 5.344], [7.969, 4.474, 8.338], [9.904, 9.843, 5.332], [2.728, 4.519, 6.546], [9.127, 6.013, 13.725], [0.227, 0.651, 5.873], [0.451, 7.987, 6.714], [4.494, 1.259, 5.41], [8.264, 3.635, 12.257], [9.244, 9.899, 9.764], [8.306, 4.313, 9.874], [2.363, 8.357, 9.321], [1.381, 1.559, 9.763], [9.38, 7.844, 11.498], [8.563, 2.838, 5.95], [3.153, 1.404, 12.433], [8.208, 5.837, 5.921], [7.087, 2.026, 9.956], [2.876, 1.287, 7.498], [5.346, 2.711, 12.065], [8.455, 3.114, 7.564], [5.592, 3.574, 5.816], [6.801, 4.584, 14.05], [9.53, 8.482, 6.16], [0.432, 0.506, 7.489], [6.58, 5.996, 5.873], [1.726, 0.815, 5.211], [4.399, 5.99, 12.143], [4.114, 5.325, 6.807], [0.811, 6.047, 8.5], [7.326, 1.817, 5.535], [7.747, 7.542, 11.239], [7.851, 0.534, 12.608], [4.678, 1.276, 11.807], [6.757, 9.934, 13.007], [1.43, 6.865, 7.248], [8.136, 2.959, 10.766], [1.761, 5.754, 6.097], [7.975, 5.113, 13.013], [0.462, 3.975, 9.975], [8.563, 4.352, 5.265], [5.275, 0.06, 12.693], [5.712, 1.647, 7.649], [2.643, 5.265, 10.317], [5.797, 2.002, 6.078], [0.779, 8.253, 9.734], [2.737, 7.598, 7.878], [9.898, 2.016, 5.569], [8.32, 3.005, 21.975], [9.793, 10.004, 23.36], [1.592, 2.884, 17.785], [9.795, 3.004, 23.36], [1.956, 8.254, 22.257], [9.587, 4.673, 19.975], [0.589, 4.752, 23.728], [3.069, 6.504, 21.972], [2.821, 3.786, 13.611], [5.79, 6.506, 21.778], [8.648, 1.256, 23.788], [3.397, 4.754, 23.786], [8.318, 6.508, 21.976], [1.6, 6.524, 17.962], [5.978, 10.023, 19.67], [0.102, 2.436, 16.222], [0.588, 8.255, 23.731], [9.06, 2.106, 14.925], [5.789, 10.005, 21.779], [3.013, 8.102, 18.319], [6.83, 9.577, 17.871], [0.369, 6.467, 19.624], [0.542, 3.004, 21.772], [5.837, 1.254, 23.735], [3.071, 3.005, 21.972], [8.648, 8.257, 23.789], [4.543, 3.003, 23.362], [3.933, 1.089, 16.507], [7.206, 1.256, 22.264], [3.396, 1.255, 23.785], [8.782, 8.307, 16.4], [9.782, 8.502, 19.426], [7.208, 4.755, 22.262], [9.81, 1.172, 19.725], [5.64, 6.658, 19.711], [8.194, 8.058, 18.287], [0.54, 10.003, 21.773], [6.654, 4.719, 20.093], [0.54, 6.505, 21.773], [8.649, 4.757, 23.788], [8.589, 10.29, 15.851], [7.204, 8.256, 22.265], [1.958, 4.753, 22.257], [1.815, 1.379, 20.104], [3.026, 1.365, 18.173], [0.511, 10.135, 19.668], [3.964, 3.298, 18.727], [4.54, 10.004, 23.363], [1.706, 8.128, 20.142], [9.582, 3.216, 17.857], [1.669, 4.74, 19.912], [8.164, 4.67, 18.43], [1.957, 1.255, 22.256], [9.794, 6.505, 23.36], [7.07, 8.239, 20.163], [5.838, 4.754, 23.732], [0.45, 4.41, 15.5], [4.541, 6.503, 23.362], [5.792, 3.004, 21.778], [5.735, 2.809, 19.582], [9.456, 6.347, 18.114], [6.988, 1.013, 16.106], [3.396, 8.254, 23.784], [4.64, 0.948, 19.288], [0.588, 1.255, 23.728], [6.97, 1.258, 20.174], [6.741, 3.221, 17.942], [4.056, 8.555, 16.791], [0.228, 2.93, 19.605], [3.068, 10.005, 21.973], [8.317, 10.006, 21.976], [5.836, 8.254, 23.737], [4.568, 8.491, 19.612], [2.762, 4.759, 18.024], [6.78, 9.467, 14.555], [8.165, 4.807, 16.397], [9.724, 9.754, 14.274], [3.162, 7.778, 10.598], [9.625, 6.198, 15.925], [1.884, 6.48, 12.687], [4.898, 4.335, 13.164], [0.945, 7.104, 15.065], [7.248, 3.05, 15.764], [9.791, 1.022, 13.097], [2.05, 10.002, 18.285], [1.29, 1.722, 14.508], [6.923, 6.478, 18.216], [3.31, 5.016, 16.054], [4.006, 6.157, 18.773], [0.076, 8.025, 13.398], [1.946, 5.427, 14.668], [5.335, 10.078, 16.119], [0.899, 2.569, 12.195]]}, "structure_after_r2SCAN": {"cell_angstrom": [10.5, 10.5, 29.0], "elements": "O O O Si O Si Si Si Si O O O Si O O Si O O Si O Si O O Si O Si O Si O Si O O O O O Si O O Si O Si O O O O O O Si O O O O O O O Si O Si Si Si Si O Si O O O O O Si O O O O Hf O Hf Hf O O O O O O O O O Hf Hf O O O Hf O Hf O O O O Hf O Hf O O O Hf O Hf Hf O O O O Hf Hf Hf O Hf Hf O Hf O O O Hf Hf Hf O O O Hf O Hf O O O O O O O O Hf O O O O Sn O O O O Lu O Lu O Lu Lu O O O O O Lu Sn Lu O", "tags": "101001111001011111000011000010001111110101010010000100011110101101010100221221221222211121211122222122112111212212211112111122121221112121111222111111111111111111111", "positions_angstrom": [[6.855, 8.594, 11.853], [8.64, 5.703, 7.492], [2.508, 9.923, 9.08], [5.654, 4.928, 6.682], [6.681, 10.021, 8.791], [6.073, 1.03, 9.128], [0.488, 2.536, 10.614], [3.095, 6.362, 11.416], [1.602, 4.822, 9.19], [6.353, 4.644, 8.128], [8.553, 8.902, 7.373], [10.297, 0.329, 16.728], [1.719, 0.686, 8.473], [9.481, 1.975, 10.688], [7.436, 6.037, 11.76], [10.284, 8.984, 10.655], [4.863, 0.915, 10.219], [0.49, 9.737, 11.865], [2.967, 1.622, 5.903], [2.766, 3.223, 5.592], [8.082, 9.222, 8.871], [2.188, 3.916, 7.961], [7.712, 7.758, 9.561], [2.182, 2.214, 13.179], [8.873, 7.211, 5.344], [7.969, 4.474, 8.338], [9.904, 9.843, 5.332], [2.728, 4.519, 6.546], [9.266, 5.903, 13.6], [0.227, 0.651, 5.873], [0.451, 7.987, 6.714], [4.494, 1.259, 5.41], [8.288, 3.584, 12.221], [9.264, 9.871, 9.76], [8.335, 4.308, 9.863], [2.394, 8.352, 9.321], [1.398, 1.594, 9.734], [9.391, 7.811, 11.463], [8.563, 2.838, 5.95], [3.171, 1.305, 12.301], [8.208, 5.837, 5.921], [7.084, 2.04, 9.932], [2.876, 1.287, 7.498], [5.392, 2.652, 12.238], [8.455, 3.114, 7.564], [5.592, 3.574, 5.816], [6.905, 4.594, 14.034], [9.53, 8.482, 6.16], [0.432, 0.506, 7.489], [6.58, 5.996, 5.873], [1.726, 0.815, 5.211], [4.448, 5.929, 12.135], [4.114, 5.325, 6.807], [0.811, 6.047, 8.5], [7.326, 1.817, 5.535], [7.772, 7.495, 11.162], [7.899, 0.438, 12.525], [4.738, 1.238, 11.838], [6.808, 9.832, 12.913], [1.43, 6.865, 7.248], [8.158, 2.939, 10.728], [1.761, 5.754, 6.097], [8.034, 5.066, 12.944], [0.507, 4.014, 10.044], [8.563, 4.352, 5.265], [5.325, 0.011, 12.729], [5.712, 1.647, 7.649], [2.732, 5.274, 10.236], [5.797, 2.002, 6.078], [0.811, 8.2, 9.714], [2.737, 7.598, 7.878], [9.898, 2.016, 5.569], [8.706, 2.647, 21.791], [10.18, 9.646, 23.176], [1.9, 2.588, 17.593], [10.182, 2.646, 23.176], [2.343, 7.896, 22.072], [9.963, 4.366, 19.854], [0.976, 4.394, 23.543], [3.456, 6.146, 21.788], [2.828, 3.698, 13.422], [6.177, 6.148, 21.594], [9.035, 0.897, 23.604], [3.784, 4.396, 23.602], [8.704, 6.149, 21.792], [1.967, 6.176, 17.787], [6.347, 9.678, 19.466], [0.292, 2.19, 16.088], [0.975, 7.897, 23.546], [9.238, 1.969, 14.811], [6.176, 9.646, 21.595], [3.369, 7.765, 18.149], [7.281, 9.303, 17.678], [0.732, 6.119, 19.454], [0.929, 2.645, 21.588], [6.224, 0.896, 23.551], [3.458, 2.646, 21.787], [9.035, 7.898, 23.604], [4.93, 2.645, 23.178], [4.061, 0.832, 16.198], [7.593, 0.897, 22.08], [3.782, 0.897, 23.601], [9.056, 7.983, 16.242], [10.168, 8.149, 19.261], [7.595, 4.397, 22.078], [10.204, 0.828, 19.588], [5.993, 6.302, 19.528], [8.556, 7.711, 18.151], [0.927, 9.645, 21.589], [7.01, 4.359, 19.918], [0.927, 6.147, 21.589], [9.036, 4.399, 23.603], [8.741, 9.996, 15.838], [7.591, 7.898, 22.081], [2.345, 4.395, 22.072], [2.211, 1.026, 19.916], [3.312, 1.039, 17.945], [0.886, 9.785, 19.501], [4.285, 2.94, 18.529], [4.927, 9.646, 23.179], [2.09, 7.78, 19.965], [9.885, 2.875, 17.805], [2.053, 4.394, 19.735], [8.512, 4.321, 18.311], [2.344, 0.897, 22.072], [10.18, 6.147, 23.175], [7.439, 7.895, 19.973], [6.224, 4.396, 23.548], [0.678, 4.204, 15.43], [4.928, 6.145, 23.178], [6.179, 2.645, 21.594], [6.063, 2.445, 19.384], [9.794, 6.002, 17.962], [7.162, 0.78, 15.953], [3.782, 7.896, 23.6], [5.053, 0.559, 18.856], [0.975, 0.897, 23.543], [7.296, 0.908, 19.992], [7.05, 2.903, 17.777], [4.406, 8.229, 16.627], [0.601, 2.601, 19.462], [3.455, 9.647, 21.788], [8.704, 9.647, 21.792], [6.223, 7.896, 23.553], [4.944, 8.136, 19.419], [3.108, 4.421, 17.824], [6.921, 9.218, 14.404], [8.48, 4.425, 16.275], [9.801, 9.584, 14.184], [3.228, 7.777, 10.578], [9.793, 5.93, 15.763], [1.93, 6.426, 12.589], [4.933, 4.342, 13.294], [1.107, 6.929, 15.007], [7.403, 2.82, 15.565], [9.851, 0.859, 13.025], [2.381, 9.652, 18.086], [1.459, 1.546, 14.435], [7.272, 6.148, 18.044], [3.605, 4.767, 15.796], [4.384, 5.795, 18.554], [0.201, 7.864, 13.322], [2.097, 5.28, 14.574], [5.522, 9.861, 15.935], [0.883, 2.458, 12.18]]}, "run_times": ["melt and quench of 2 cells with the learned potential PET-MAD, 64 runs (165 atoms): 3,863 to 7,156 s each on 4 vCPUs (AMD EPYC).", "r²SCAN relaxation, 128 runs (165 atoms): 141 to 1,082 s each on 16 vCPUs (AMD EPYC, Intel Xeon).", "HSE06 single point, 4 runs (165 atoms): 471 to 678 s each on 16 vCPUs (AMD EPYC)."]}